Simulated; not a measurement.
{"formula": "RbK2AgF6", "space_group": "P2_1/c", "property": "magnetic ground state among collinear orders", "method": {"name": "r²SCAN", "program": "dft", "known_error": "On insulators without a U in our tests, it told rightly whether a magnet has a net moment or is an antiferromagnet in 124 of 135, missed measured ordered moments by 0.4 μB on average, and gave an order to 9 of 22 that really have none. Its competing phases and elements may have used any of our builds. Put on one zero, their energies agreed within 0.13 meV per atom in nine of ten, but about one magnetic run in fifty ended in another state."}, "notes": ["The moments are spins alone, and a site's is that within a sphere whose radius is about 0.4 of its atom's shortest bond.", "A label such as F1 counts that element's sites, in the structure's order."], "caution": "Some of these results are doubtful; see the notes after them.", "values": {"magnetic_order": "ferromagnetic", "kind_of_order_is_decided_in_this_method": false, "net_moment_μB_per_formula_unit": 2.0, "magnetisation_T": 0.13, "site_moments_μB": {"Ag": 0.96, "F1": 0.16, "F2": 0.17, "F3": 0.16}, "list_of_orders": [{"order": "spins opposed in none of the F2–F3 pairs at 2.95 Å, half at 3.57 Å, half of the F3–F3 pairs at 3.73 Å and none of the F2–F3 pairs at 5.11 Å", "energy_meV_per_magnetic_atom": -306}, {"order": "spins opposed in none of the F2–F3 pairs at 2.95 Å, all at 3.57 Å, none of the F3–F3 pairs at 3.73 Å and all of the F2–F3 pairs at 5.11 Å", "energy_meV_per_magnetic_atom": -306}, {"order": "spins opposed in none of the F2–F3 pairs at 2.95 Å, none at 3.57 Å, all of the F3–F3 pairs at 3.73 Å and all of the F2–F3 pairs at 5.11 Å", "energy_meV_per_magnetic_atom": -306}, {"order": "spins opposed in all of the F2–F3 pairs at 2.95 Å, all at 3.57 Å, none of the F3–F3 pairs at 3.73 Å and all of the F2–F3 pairs at 5.11 Å (no moment on Ag)", "energy_meV_per_magnetic_atom": 0}]}, "structure": {"cell": {"a": 6.222, "b": 6.671, "c": 10.649, "beta": 123.98}, "sites": [["Rb", "2a", 0, 0, 0], ["K", "4e", 0.2192, 0.0547, 0.7374], ["Ag", "2d", 0.5, 0, 0.5], ["F", "4e", 0.1847, 0.1643, 0.4603], ["F", "4e", 0.2561, 0.7489, 0.4111], ["F", "4e", 0.4106, 0.0807, 0.2872]], "relaxed_in": "r²SCAN", "starting_structure": "a calculated one from the Alexandria database"}, "ground_state": {"method": "r²SCAN", "program": "dft", "energy_above_hull_meV_per_atom": 20}, "notes_on_the_results": {"notes": ["By their coarse meshes of k-points, the list's energies can be several meV off.", "The magnetic order is undecided, since the lowest states are too close to rank with confidence. One of them has opposed spins and no net moment, and the values are for another.", "No state is clearly lower than this one, of those found from 55 collinear starts. The list's distances and energies, per Ag, are from rougher runs with fewer k-points, on the structure relaxed from parallel spins. With the two compared states relaxed and with the full k-points, the best other state lies 0.8 meV per Ag lower. That is so slight that parallel spins are shown by convention. The gap depends on the order: in r²SCAN and on the same k-points, another state, with opposed spins and no net moment, has a gap that is 0.12 eV wider. The list leaves out further states, from −305 up.", "Without a U, the gap in r²SCAN of a compound with moments on an open d shell can be several times too narrow."]}}